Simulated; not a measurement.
{"formula": "C3H9ClN2O2", "space_group": "P2_1", "property": "band gap", "method": {"name": "HSE06, without phonons or spin–orbit coupling, but for the values that name the coupling", "program": "dft", "known_error": "In our tests on crystals of molecules or rare-gas atoms, HSE06's gap was 2 to 4.6 eV narrower than our G₀W₀'s and 3.8 narrower than one measured band gap, though 0.3 above one edge of absorption."}, "notes": ["HSE06's band edges were sought on its k-mesh, at points where the ground state's bands lie at or near their edges, and where its own levels pointed to a narrower gap. So a place that symmetry doesn't fix is usually taken from those bands, and is only rough.", "Coordinates of k are in the reciprocal axes of the conventional cell."], "caution": "The crystal's structure or ground state is in some doubt; see the notes after the results.", "structure": {"cell": {"a": 7.686, "b": 4.993, "c": 8.05, "beta": 96.24}, "sites": [["C", "2a", 0.0322, 0, 0.3069], ["C", "2a", 0.1187, 0.3043, 0.7297], ["C", "2a", 0.1795, 0.2782, 0.9147], ["H", "2a", 0.0773, 0.1065, 0.6832], ["H", "2a", 0.0674, 0.2119, 0.9777], ["H", "2a", 0.1972, 0.7391, 0.2055], ["H", "2a", 0.2201, 0.4044, 0.5113], ["H", "2a", 0.3401, 0.4901, 0.0651], ["H", "2a", 0.2899, 0.0419, 0.279], ["H", "2a", 0.2803, 0.1226, 0.9315], ["H", "2a", 0.3629, 0.2489, 0.6491], ["H", "2a", 0.3163, 0.5747, 0.6762], ["O", "2a", 0.0104, 0.22, 0.3722], ["O", "2a", 0.2447, 0.5285, 0.9773], ["N", "2a", 0.1855, 0.9153, 0.2652], ["N", "2a", 0.2641, 0.3918, 0.6361], ["Cl", "2a", 0.5168, 0.8972, 0.7035]], "relaxed_in": "r²SCAN+rVV10", "starting_structure": "a measured one from the Crystallography Open Database"}, "values": {"band_gap_eV": 6.64, "gap_type": "indirect", "valence_top_at": "zone-boundary point k = (0.5, 0, 0)", "conduction_bottom_at": "near k = (0, 0.38, 0)", "least_direct_gap_eV": 6.68, "least_direct_gap_at": "near k = (0.02, 0.4, −0.02)", "band_gap_with_spin_orbit_eV": 6.63}, "ground_state": {"method": "r²SCAN+rVV10", "program": "dft", "energy_above_hull_meV_per_atom": 132, "band_gap_eV": 5.5, "magnetic_order": "none"}, "notes_on_the_results": {"notes": ["The gap with spin–orbit coupling is HSE06's, less the 0.01 eV that the coupling takes from the gap in r²SCAN on this structure.", "The remaining notes are on the crystal's structure and ground state.", "The crystal's relaxation moved far from the starting structure."]}, "run_times": {"this_property": ["HSE06 single point with band energies (34 atoms, 18 k-points, bands at 8 k-points): 22 s on 16 vCPUs (AMD EPYC).", "r²SCAN single point (34 atoms, 32 k-points): 8 s on 4 vCPUs (AMD EPYC).", "r²SCAN single point (34 atoms, 120 k-points): 7 s on 16 vCPUs (AMD EPYC).", "r²SCAN single point with band energies, 3 runs (34 atoms, 32 k-points): from 9 s (bands at 17 k-points) to 16 s (bands at 89 k-points) on 16 vCPUs (AMD EPYC), summing to 37 s.", "r²SCAN+SOC single point with band energies (34 atoms, 32 k-points, with a search for the band edges over many further k-points): 59 s on 16 vCPUs (AMD EPYC).", "Together these used 34 vCPU-minutes.", "Of these, the runs added for a study of the band edges with spin–orbit coupling (methods run: r²SCAN, r²SCAN+SOC) used 28 vCPU-minutes.", "A calculation may also rest on runs that weren't added for it."]}}